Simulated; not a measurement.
{"material": "amorphous Al₃O₃N", "defect": "Cl in place of O", "method": "These results are calculated by density functional theory, in the hybrid HSE06 unless a key names another functional. The film is modelled by 6 periodic cells, with no surface, which were chosen from 12 for a low energy and a wide gap. First the learned potential PET-MAD-S 1.6 quenched them from the melt at about 60 K/ps, with springs to keep hot anions from pairing. r²SCAN then aged each by keeping whichever of over 100 local disturbances lowered it, and r²SCAN+rVV10 relaxed it to zero stress. Plain r²SCAN then relaxed its atoms once more. Each site is a random O atom of a cell. The film only relaxes about the defect, and isn't melted or annealed with it, so an impurity that was there during growth may be bonded otherwise. Our plane-wave PAW DFT code relaxed each charge at fixed volume and spin, first in r²SCAN (500 eV) from distorted starts and from the neighbouring charges' structures, and then in HSE06 (450 eV) from the best of those, at the k-point (¼, ¼, ¼), with Γ too for the band edges. Spin–orbit coupling and zero-point motion are left out. Charged cells have Kumagai and Oba's correction, and vertical levels that of Gake et al., both in our own code, with the film's dielectric constants from perturbation theory in r²SCAN, at Γ in one to three of its cells. A carrier that is trapped away from the defect gets a point charge of its own, even in a neutral cell. With a distant carrier the correction is rough, and can be off by more than the error stated below.", "known_error": "In our tests, mostly on vacancies, H and main-group guests in oxides and nitrides, a site's thermodynamic level in HSE06 moved by 0.05 eV in VASP at the same structures (root mean square), by 0.2 in a cell four times as large, and by 0.2 with 60% more starts, which moved a mean of six sites by 0.1. Most hardly moved, and a few by 1 eV or more. Those starts moved HSE06's vertical levels by 0.4 eV, and formation energies in both HSE06 and r²SCAN by 0.2, apart from two sites in Si₃N₄. Where we compared them, HSE06's gaps of such cells lay from about 1.5 eV under measured ones (SiO₂ and AlN) to about 1 over (Nb₂O₅), so whether a level near an edge is in a real film's gap isn't settled.", "check_against_measurements": "We found no measured level of an identified defect in an amorphous nitride. In HSE06, eleven vertical levels in amorphous oxides were 0.9 eV from measured absorption, photoemission and detrapping energies (root mean square), which misses our bar of 0.6, though an absorption also has the attraction that these leave out. The error in a change was 1.2 eV, against 2.1 for predicting none. HSE06's thermodynamic levels in two silicate glasses failed against redox potentials in melts: under 80% of pairs were in order, and changes were worse than predicting none. A melt compensates each charge and these cells don't, and the errors follow the defect's charge, by about 1 eV for each unit.", "definitions": "A level is the Fermi level at which two relaxed charges are equal in energy, whatever barrier lies between them. A vertical level keeps the atoms of its first charge, and has no attraction between electron and hole. Each method's edges are its own highest filled and lowest empty levels of the same cell with nothing added. They can be tail states, and they and the film's own traps can lie on the miscoordinated atoms that a fast quench leaves. U is the level at which a charge gains an electron less that at which it loses one. It is given only at sites where every carrier is on or beside the defect, so its mean needn't be the difference of the mean levels. A carrier counts as spread if under about half of it lies in a sphere of 15 atoms' volume. So small a cell can't hold a shallow, hydrogen-like state. A state with no unpaired electron is spin-restricted. Each method has its own state of each charge, which is the lowest that it found, except that one with a spread carrier has to be 0.7 eV lower to count, and one with a carrier trapped elsewhere 0.5 eV. Charges that weren't tried can be lower, as the film itself can trap further carriers. A bond is any contact within 0.45 Å of the covalent radii's sum that no third atom bridges at over 80°. But two cations, or two anions, that have two N or O neighbours in common count as bonded only if they share a filled orbital near the gap. Formation energies have the Fermi level at the method's own valence edge, and exchange atoms with Cl₂ molecules and O₂ molecules. They leave out what the glass itself gained, where undoing the defect shows a gain. An atom's spin or share is that in its Voronoi cell. Where a state lists contacts between the film's cations, two that have an N or O neighbour in common appear only if they share a filled orbital near the gap. A real bond can be missing from that list.", "charges_tried": ["+1", "0", "−1"], "site": "1 of 6", "place_angstrom": [8.19, 0.52, 9.65], "bonds_of_the_O_that_was_there_in_r2scan": "Al at 1.83, Al at 1.94, Al at 1.96, Al at 2.14 Å", "the_host_cells_atoms_by_number_of_bonds_in_r2scan": {"Al": {"4": 28, "5": 18, "6": 2}, "N": {"4": 16}, "O": {"3": 42, "4": 6}}, "structure_before_relaxing_made_from_the_r2scan_host": {"lattice_angstrom": [[10.774, 0.157, -0.122], [0.156, 10.521, -0.106], [-0.125, -0.107, 10.393]], "positions_angstrom": {"Al1": [5.99, 8.97, 6.45], "Al2": [10.01, 6.45, 3.83], "Al3": [9.03, 1.43, 5.79], "Al4": [8.91, 4.78, 9.29], "Al5": [5.64, 1.36, 5.29], "Al6": [7.68, 0.82, 0.96], "Al7": [2.91, 2.69, 2.61], "Al8": [1.27, 5.14, 8.08], "Al9": [4.89, 2.21, 9.53], "Al10": [9.44, 9.03, 2.05], "Al11": [3.37, 8.53, 4.75], "Al12": [6.07, 7.65, 3.89], "Al13": [5.68, 3.26, 1.41], "Al14": [7.52, 6.14, 5.97], "Al15": [10.36, 1.23, 1.78], "Al16": [0.39, 3.53, 4.42], "Al17": [7.42, 10.26, 3.69], "Al18": [6.94, 5.5, 3.08], "Al19": [7.24, 8.26, 1.04], "Al20": [1.81, 1.63, 10.02], "Al21": [9.11, 9.63, 8.13], "Al22": [4.69, 8.65, 9.72], "Al23": [5.06, 0.33, 1.96], "Al24": [8.85, 3.89, 2.1], "Al25": [1.78, 0.96, 4.71], "Al26": [5.54, 5.31, 9.24], "Al27": [4.84, 6.03, 6.11], "Al28": [10.25, 7.15, 7.22], "Al29": [6.33, 3.28, 6.9], "Al30": [2.38, 6.76, 10.2], "Al31": [2.74, 8.06, 7.6], "Al32": [7.39, 7.44, 8.73], "Al33": [1.24, 9.18, -0.06], "Al34": [1.91, 7.12, 2.56], "Al35": [1.87, 6.08, 5.5], "Al36": [10.3, 6.59, 0.78], "Al37": [6.49, 0.01, 8.87], "Al38": [3.19, 3.37, 5.77], "Al39": [1.0, 2.23, 6.86], "Al40": [0.38, 3.56, 1.07], "Al41": [0.56, 10.11, 7.22], "Al42": [9.68, 1.63, 9.02], "Al43": [9.36, 4.03, 6.96], "Al44": [2.33, 10.33, 2.22], "Al45": [8.98, 8.81, 5.14], "Al46": [3.57, 0.42, 7.5], "Al47": [3.39, 4.56, 0.68], "Al48": [4.64, 7.42, 1.71], "N49": [1.4, 6.79, 7.15], "N50": [10.15, 3.0, 5.73], "N51": [7.06, 8.84, 4.82], "N52": [2.11, 2.83, 4.29], "N53": [2.14, 3.19, 0.93], "N54": [9.74, 4.83, 0.56], "N55": [3.16, 6.29, 1.48], "N56": [6.66, 8.75, 9.76], "N57": [10.15, 5.36, 7.97], "N58": [4.9, 3.92, 10.24], "N59": [5.91, 1.47, 0.71], "N60": [2.81, 8.33, 9.42], "N61": [6.42, 7.02, 2.15], "N62": [4.21, 7.85, 6.32], "N63": [7.74, 9.84, 1.96], "N64": [6.2, 5.98, 4.72], "O65": [4.31, 3.71, 2.37], "O66": [7.42, 9.76, 7.37], "O67": [1.89, 8.7, 1.81], "O68": [4.75, -0.51, 8.6], "O69": [4.79, 9.22, 1.15], "O70": [10.84, 9.83, 8.81], "O71": [1.8, 3.84, 6.99], "O72": [7.35, 5.7, 9.3], "O73": [8.72, 5.33, 3.31], "O74": [2.31, 5.14, 9.49], "O75": [9.72, 8.23, 3.62], "O76": [10.38, 10.09, 1.11], "O77": [4.94, 2.91, 5.73], "O78": [0.61, 7.18, 10.34], "O79": [9.13, 6.86, 5.64], "O80": [7.71, 4.49, 6.58], "O81": [4.86, 6.79, 9.92], "O82": [5.05, 10.56, 6.09], "O83": [8.79, 0.1, 4.65], "O84": [4.45, 8.07, 3.44], "O85": [2.8, 10.04, 4.12], "O86": [5.85, 0.78, 3.61], "O87": [10.16, 8.96, 6.5], "O88": [1.85, 0.24, 0.53], "O89": [3.33, 1.58, 9.03], "O90": [7.06, 4.02, 2.12], "O91": [2.33, 9.75, 7.17], "O92": [3.51, 1.04, 2.34], "O93": [2.07, 7.37, 4.32], "O94": [0.46, 5.27, 4.8], "O95": [2.72, 1.62, 6.4], "O96": [0.7, 1.71, 8.53], "O97": [9.4, 0.74, 7.43], "O98": [7.26, 1.95, 5.84], "O99": [10.54, 3.45, 2.64], "O100": [5.31, 4.86, 7.5], "O101": [0.86, 0.83, 3.06], "O102": [0.33, 6.33, 2.46], "O103": [8.96, 7.67, 1.02], "O104": [6.68, 7.24, 7.11], "O105": [3.39, 5.18, 5.51], "O106": [10.62, 2.14, 0.23], "O107": [0.5, 0.65, 5.9], "O108": [8.87, 3.16, 8.53], "O109": [6.04, 1.97, 8.24], "O110": [8.69, 1.96, 1.89], "O111": [9.06, 7.84, 8.43], "Cl112": [8.19, 0.52, 9.65]}}, "gap_in_hse06_ev": 4.67, "gap_in_r2scan_ev": 3.72, "levels": [{"charges": "+1/0", "above_valence_edge_in_hse06_ev": 3.95, "below_conduction_edge_in_hse06_ev": 0.72, "above_valence_edge_in_r2scan_ev": 3.18, "notes_on_hse06": ["Here the spin changes on the atoms beside the Cl, and hardly on the Cl itself."]}, {"charges": "0/−1", "above_valence_edge_in_hse06_ev": 3.58, "below_conduction_edge_in_hse06_ev": 1.09, "above_valence_edge_in_r2scan_ev": 3.03, "notes_on_hse06": ["Here the spin changes on the atoms beside the Cl, and hardly on the Cl itself."]}, {"charges": "+1/−1", "above_valence_edge_in_hse06_ev": 3.76, "below_conduction_edge_in_hse06_ev": 0.91, "above_valence_edge_in_r2scan_ev": 3.11}], "vertical_levels": [{"from_charge": "0", "to_charge": "+1", "above_valence_edge_in_hse06_ev": 1.88, "below_conduction_edge_in_hse06_ev": 2.79}], "u_by_charge_in_hse06_ev": {"0": -0.37}, "states_in_hse06": [{"charge": "+1", "unpaired_electrons": 0, "lowest_of_the_charges_tried_at_fermi_levels": "below 3.76 eV", "formation_energy_in_hse06_ev": 2.21, "formation_energy_in_r2scan_ev": 3.08, "correction_included_in_hse06_ev": 0.27, "bonds_of_the_added_Cl": "Al at 2.26, Al at 2.29, Al at 2.44 Å", "other_minima": [{"uncorrected_energy_over_this_in_hse06_ev": 0.06, "unpaired_electrons": 0}], "unpaired_electrons_tried_in_either_method": [0], "starts": {"HSE06": 2, "r²SCAN": 9}, "largest_force_ev_per_angstrom": 0.013, "relaxed_positions_of_atoms_that_moved_over_0.15_angstrom": {"Al5": [5.8, 1.41, 5.23], "Al6": [7.1, 1.05, 1.9], "Al13": [5.57, 3.38, 1.45], "Al15": [10.18, 1.18, 1.76], "Al17": [7.51, 10.17, 3.82], "Al20": [1.73, 1.71, 10.25], "Al22": [4.63, 8.55, 9.56], "Al23": [4.14, 0.55, 0.9], "Al25": [1.56, 0.95, 4.63], "Al37": [6.35, -0.06, 8.79], "Al39": [1.12, 2.26, 6.95], "Al40": [0.33, 3.62, 1.21], "Al42": [9.87, 1.78, 8.97], "Al44": [2.2, 10.31, 2.35], "Al46": [3.66, 0.21, 7.17], "Al48": [4.51, 7.68, 1.78], "N52": [2.1, 2.75, 4.42], "N53": [2.07, 3.28, 1.09], "N59": [5.75, 1.6, 0.82], "N61": [6.29, 7.13, 2.09], "O65": [4.23, 3.82, 2.43], "O68": [4.66, -0.55, 8.44], "O69": [4.6, 9.3, 0.9], "O81": [4.75, 6.79, 9.42], "O82": [5.15, 10.52, 5.86], "O83": [8.86, 0.05, 4.8], "O84": [4.45, 8.29, 3.46], "O85": [2.61, 10.04, 4.18], "O86": [6.35, 1.06, 3.61], "O89": [3.45, 1.42, 9.8], "O91": [2.4, 9.62, 6.98], "O95": [2.92, 1.75, 6.81], "O96": [0.83, 1.88, 8.66], "O98": [7.32, 1.98, 5.99], "O99": [10.48, 3.54, 2.75], "O101": [0.67, 0.82, 3.09], "O107": [0.65, 0.71, 6.07], "O110": [8.61, 2.03, 2.06], "Cl112": [8.21, 0.53, 9.92]}}, {"charge": "0", "unpaired_electrons": 1, "carriers": "on or beside the defect", "formation_energy_in_hse06_ev": 6.16, "formation_energy_in_r2scan_ev": 6.26, "bonds_of_the_added_Cl": "Al at 2.21, Al at 2.28, Al at 2.35, Al at 2.47 Å", "atoms_with_most_spin": [{"atom": "Al37", "spin": 0.44, "from_the_added_atom_angstrom": 2.4, "bonds": "O at 1.77, O at 1.82, N at 1.86, Cl at 2.35, Al at 2.79 Å"}, {"atom": "Al9", "spin": 0.15, "from_the_added_atom_angstrom": 3.4, "bonds": "O at 1.71, O at 1.83, N at 1.92, N at 2.04, Al at 2.79 Å"}], "other_minima": [{"uncorrected_energy_over_this_in_hse06_ev": 0.12, "unpaired_electrons": 1, "carriers": "some trapped elsewhere in the film"}], "unpaired_electrons_tried_in_either_method": [1], "starts": {"HSE06": 4, "r²SCAN": 16}, "largest_force_ev_per_angstrom": 0.032, "relaxed_positions_of_atoms_that_moved_over_0.15_angstrom": {"Al6": [7.51, 1.0, 1.48], "Al9": [5.15, 2.11, 9.54], "Al17": [7.37, 10.19, 3.83], "Al20": [2.04, 1.6, 10.02], "Al21": [9.18, 9.56, 8.0], "Al22": [4.64, 8.46, 9.72], "Al29": [6.33, 3.47, 6.81], "Al37": [6.28, -0.36, 8.94], "Al42": [9.97, 1.75, 8.93], "N56": [6.62, 8.59, 9.82], "N59": [5.87, 1.57, 0.99], "O68": [4.71, -1.02, 8.31], "O89": [3.55, 1.38, 9.04], "O96": [0.91, 1.74, 8.54], "O108": [9.05, 3.17, 8.46], "O109": [6.18, 2.54, 8.24], "O110": [8.75, 2.02, 2.13], "Cl112": [8.23, 0.59, 9.85]}}, {"charge": "−1", "unpaired_electrons": 0, "carriers": "on or beside the defect", "lowest_of_the_charges_tried_at_fermi_levels": "above 3.76 eV", "formation_energy_in_hse06_ev": 9.73, "formation_energy_in_r2scan_ev": 9.3, "correction_included_in_hse06_ev": 0.11, "bonds_of_the_added_Cl": "Al at 2.28, Al at 2.40, Al at 2.41 Å", "shortest_new_or_shortened_unbridged_contacts_between_the_films_cations": ["Al9–Al37 at 2.65 Å"], "other_minima": [{"uncorrected_energy_over_this_in_hse06_ev": 0.3, "unpaired_electrons": 0, "carriers": "some trapped elsewhere in the film"}], "unpaired_electrons_tried_in_either_method": [0, 2], "starts": {"HSE06": 2, "r²SCAN": 29}, "largest_force_ev_per_angstrom": 0.025, "relaxed_positions_of_atoms_that_moved_over_0.15_angstrom": {"Al3": [9.02, 1.47, 5.94], "Al5": [5.85, 1.48, 5.34], "Al6": [7.16, 1.1, 1.99], "Al9": [5.28, 2.15, 9.47], "Al13": [5.55, 3.38, 1.44], "Al14": [7.49, 6.27, 5.88], "Al15": [10.2, 1.15, 1.71], "Al17": [7.49, 10.17, 3.88], "Al18": [6.89, 5.61, 2.97], "Al20": [1.88, 1.66, 10.21], "Al22": [4.69, 8.33, 9.53], "Al23": [4.34, 0.52, 0.89], "Al25": [1.57, 0.93, 4.59], "Al26": [5.6, 5.0, 9.05], "Al27": [4.77, 6.04, 5.89], "Al29": [6.39, 3.58, 6.8], "Al37": [6.27, -0.22, 8.84], "Al39": [1.19, 2.23, 6.95], "Al42": [9.94, 1.76, 8.98], "Al46": [3.77, 0.27, 7.35], "Al48": [4.52, 7.6, 1.72], "N52": [2.12, 2.71, 4.41], "N53": [2.11, 3.22, 1.08], "N58": [4.74, 3.9, 10.27], "N59": [5.84, 1.63, 0.94], "N61": [6.31, 7.13, 2.08], "N62": [4.16, 7.79, 6.13], "N63": [7.79, 9.83, 2.13], "O65": [4.28, 3.78, 2.54], "O68": [4.75, -1.1, 8.15], "O69": [4.65, 9.24, 0.84], "O74": [2.17, 5.08, 9.54], "O80": [7.82, 4.64, 6.43], "O81": [4.85, 6.58, 9.5], "O82": [5.17, 10.59, 5.91], "O83": [8.82, 0.07, 4.86], "O84": [4.43, 8.28, 3.38], "O85": [2.61, 10.03, 4.11], "O86": [6.4, 1.1, 3.71], "O89": [3.57, 1.25, 9.75], "O95": [2.99, 1.78, 6.83], "O96": [0.92, 1.81, 8.66], "O97": [9.56, 0.75, 7.5], "O98": [7.34, 2.07, 6.1], "O99": [10.53, 3.59, 2.73], "O100": [5.27, 5.03, 7.23], "O101": [0.69, 0.83, 3.05], "O105": [3.35, 5.12, 5.34], "O107": [0.7, 0.7, 6.05], "O108": [9.07, 3.18, 8.46], "O109": [6.32, 3.24, 8.5], "O110": [8.67, 2.04, 2.12], "Cl112": [8.27, 0.53, 9.93]}}]}